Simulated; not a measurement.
{"formula": "CoTi3Sn2(PO4)6", "space_group": "P1", "property": "electric field gradients and quadrupole couplings", "method": {"name": "r²SCAN+U (U = 2.3 eV on Co and 1.4 eV on Ti)", "program": "dft", "known_error": "In our tests on 74 crystals, none a known magnet or with a U, 83 quadrupole couplings lay typically 10% from the measured ones, but small ones can be far off, and in four salts with nearly degenerate d orbitals Fe's Mössbauer splittings were mostly 1.6 to 3 times too large."}, "notes": ["The gradients are for atoms at rest. Vzz is the tensor's principal value of largest size. A coupling is the size of eQVzz/h, for the isotope's tabulated quadrupole moment Q (Stone, IAEA, INDC(NDS)-0833, 2021). A site's number counts its element's sites in the structure's order.", "Spin–orbit coupling is left out, which can move the gradients at and beside Sn. In our tests it moved some heavy elements' by next to nothing, and Bi's in Bi₂Se₃ by over half.", "The gradients are those of the magnetic state, whose order, uneven filling of the orbitals or slight distortion can give a site a gradient or an asymmetry that the structure's symmetry forbids. Where it makes a site's atoms differ, the largest is given. An NQR line leaves out the hyperfine field of that order, which would split it.", "The remaining notes are on the crystal's structure and ground state.", "In our tests on oxides, the gap in r²SCAN with a U missed measured ones by 0.5 eV on average, and was about as often too wide as too narrow.", "r²SCAN+U can choose the wrong magnetic order, or give one to a crystal that really has none.", "With a U, an order of the d orbitals can distort a crystal far more than it really does."], "caution": "Some of these results are doubtful; see the notes after them.", "structure": {"cell": {"a": 8.331, "b": 8.35, "c": 9.147, "alpha": 90.12, "beta": 117.02, "gamma": 119.92}, "sites": [["Co", "1a", 0, 0, 0], ["Ti", "1a", 0.3698, 0.1873, 0.5601], ["Ti", "1a", 0.3878, 0.6968, 0.0866], ["Ti", "1a", 0.9749, 0.4896, 0.4669], ["Sn", "1a", 0.6467, 0.3259, 0.9766], ["Sn", "1a", 0.7324, 0.87, 0.6053], ["P", "1a", 0.1746, 0.7998, 0.2734], ["P", "1a", 0.1873, 0.8794, 0.7771], ["P", "1a", 0.4623, 0.5872, 0.778], ["P", "1a", 0.4705, 0.381, 0.2724], ["P", "1a", 0.8912, 0.0955, 0.2726], ["P", "1a", 0.8964, 0.3138, 0.7783], ["O", "1a", 0.008, 0.868, 0.7981], ["O", "1a", 0.0713, 0.49, 0.9358], ["O", "1a", 0.0808, 0.6154, 0.325], ["O", "1a", 0.0813, 0.7326, 0.6107], ["O", "1a", 0.0841, 0.1131, 0.44], ["O", "1a", 0.2559, 0.5283, 0.6113], ["O", "1a", 0.3215, 0.0827, 0.7585], ["O", "1a", 0.3228, 0.1963, 0.1279], ["O", "1a", 0.3231, 0.975, 0.4404], ["O", "1a", 0.3304, 0.8066, 0.2239], ["O", "1a", 0.3451, 0.8608, 0.9344], ["O", "1a", 0.4175, 0.532, 0.2257], ["O", "1a", 0.4417, 0.5855, 0.9348], ["O", "1a", 0.4587, 0.35, 0.4376], ["O", "1a", 0.5119, 0.4337, 0.7585], ["O", "1a", 0.6518, 0.7867, 0.8002], ["O", "1a", 0.6733, 0.2439, 0.7587], ["O", "1a", 0.6916, 0.8917, 0.223], ["O", "1a", 0.7073, 0.47, 0.3258], ["O", "1a", 0.8536, 0.2423, 0.325], ["O", "1a", 0.8778, 0.3552, 0.6121], ["O", "1a", 0.9291, 0.1466, 0.7991], ["O", "1a", 0.9392, 0.1348, 0.1322], ["O", "1a", 0.994, 0.8068, 0.1322]], "relaxed_in": "r²SCAN+U (U = 2.3 eV on Co and 1.4 eV on Ti)", "starting_structure": "a calculated one from the Materials Project"}, "values": {"sites": {"Co": {"Vzz_1e21_V_per_m2": 9.25, "asymmetry": 0.18, "Vzz_axis": "at 51° to its shortest bond (to O)", "isotope": "59Co", "quadrupole_coupling_size_MHz": 94.0, "highest_NQR_line_MHz": 20.1}, "Ti1": {"Vzz_1e21_V_per_m2": -0.64, "asymmetry": 0.14, "isotope": "49Ti", "quadrupole_coupling_size_MHz": 3.83, "highest_NQR_line_MHz": 0.819}, "Ti2": {"Vzz_1e21_V_per_m2": 0.159, "asymmetry": 0.62, "isotope": "49Ti", "quadrupole_coupling_size_MHz": 0.947, "highest_NQR_line_MHz": 0.195}, "Ti3": {"Vzz_1e21_V_per_m2": -0.188, "asymmetry": 0.12, "isotope": "49Ti", "quadrupole_coupling_size_MHz": 1.12, "highest_NQR_line_MHz": 0.24}, "Sn1": {"Vzz_1e21_V_per_m2": -21.9, "asymmetry": 0.01}, "Sn2": {"Vzz_1e21_V_per_m2": -24.1, "asymmetry": 0.04}, "P1": {"Vzz_1e21_V_per_m2": -3.11, "asymmetry": 0.82}, "P2": {"Vzz_1e21_V_per_m2": 1.64, "asymmetry": 0.44}, "P3": {"Vzz_1e21_V_per_m2": 1.64, "asymmetry": 0.4}, "P4": {"Vzz_1e21_V_per_m2": -3.06, "asymmetry": 0.86}, "P5": {"Vzz_1e21_V_per_m2": -3.26, "asymmetry": 0.79}, "P6": {"Vzz_1e21_V_per_m2": 1.62, "asymmetry": 0.42}, "O1": {"Vzz_1e21_V_per_m2": 9.38, "asymmetry": 0.62, "isotope": "17O", "quadrupole_coupling_size_MHz": 5.81, "highest_NQR_line_MHz": 1.64}, "O2": {"Vzz_1e21_V_per_m2": 9.59, "asymmetry": 0.21, "isotope": "17O", "quadrupole_coupling_size_MHz": 5.93, "highest_NQR_line_MHz": 1.76}, "O3": {"Vzz_1e21_V_per_m2": 9.3, "asymmetry": 0.2, "isotope": "17O", "quadrupole_coupling_size_MHz": 5.76, "highest_NQR_line_MHz": 1.71}, "O4": {"Vzz_1e21_V_per_m2": 9.62, "asymmetry": 0.15, "isotope": "17O", "quadrupole_coupling_size_MHz": 5.95, "highest_NQR_line_MHz": 1.78}, "O5": {"Vzz_1e21_V_per_m2": 9.3, "asymmetry": 0.06, "isotope": "17O", "quadrupole_coupling_size_MHz": 5.76, "highest_NQR_line_MHz": 1.73}, "O6": {"Vzz_1e21_V_per_m2": 9.6, "asymmetry": 0.15, "isotope": "17O", "quadrupole_coupling_size_MHz": 5.95, "highest_NQR_line_MHz": 1.78}, "O7": {"Vzz_1e21_V_per_m2": 8.87, "asymmetry": 0.78, "isotope": "17O", "quadrupole_coupling_size_MHz": 5.49, "highest_NQR_line_MHz": 1.51}, "O8": {"Vzz_1e21_V_per_m2": 8.55, "asymmetry": 0.3, "isotope": "17O", "quadrupole_coupling_size_MHz": 5.29, "highest_NQR_line_MHz": 1.56}, "O9": {"Vzz_1e21_V_per_m2": 9.31, "asymmetry": 0.06, "isotope": "17O", "quadrupole_coupling_size_MHz": 5.76, "highest_NQR_line_MHz": 1.73}, "O10": {"Vzz_1e21_V_per_m2": 9.56, "asymmetry": 0.15, "isotope": "17O", "quadrupole_coupling_size_MHz": 5.92, "highest_NQR_line_MHz": 1.77}, "O11": {"Vzz_1e21_V_per_m2": 9.6, "asymmetry": 0.2, "isotope": "17O", "quadrupole_coupling_size_MHz": 5.94, "highest_NQR_line_MHz": 1.77}, "O12": {"Vzz_1e21_V_per_m2": 9.59, "asymmetry": 0.16, "isotope": "17O", "quadrupole_coupling_size_MHz": 5.94, "highest_NQR_line_MHz": 1.77}, "O13": {"Vzz_1e21_V_per_m2": 9.57, "asymmetry": 0.22, "isotope": "17O", "quadrupole_coupling_size_MHz": 5.92, "highest_NQR_line_MHz": 1.76}, "O14": {"Vzz_1e21_V_per_m2": 9.37, "asymmetry": 0.06, "isotope": "17O", "quadrupole_coupling_size_MHz": 5.8, "highest_NQR_line_MHz": 1.74}, "O15": {"Vzz_1e21_V_per_m2": 8.84, "asymmetry": 0.78, "isotope": "17O", "quadrupole_coupling_size_MHz": 5.47, "highest_NQR_line_MHz": 1.5}, "O16": {"Vzz_1e21_V_per_m2": 9.3, "asymmetry": 0.6, "isotope": "17O", "quadrupole_coupling_size_MHz": 5.76, "highest_NQR_line_MHz": 1.63}, "O17": {"Vzz_1e21_V_per_m2": 8.86, "asymmetry": 0.78, "isotope": "17O", "quadrupole_coupling_size_MHz": 5.48, "highest_NQR_line_MHz": 1.5}, "O18": {"Vzz_1e21_V_per_m2": 9.59, "asymmetry": 0.15, "isotope": "17O", "quadrupole_coupling_size_MHz": 5.94, "highest_NQR_line_MHz": 1.77}, "O19": {"Vzz_1e21_V_per_m2": 9.32, "asymmetry": 0.2, "isotope": "17O", "quadrupole_coupling_size_MHz": 5.77, "highest_NQR_line_MHz": 1.72}, "O20": {"Vzz_1e21_V_per_m2": 9.32, "asymmetry": 0.2, "isotope": "17O", "quadrupole_coupling_size_MHz": 5.77, "highest_NQR_line_MHz": 1.72}, "O21": {"Vzz_1e21_V_per_m2": 9.61, "asymmetry": 0.14, "isotope": "17O", "quadrupole_coupling_size_MHz": 5.95, "highest_NQR_line_MHz": 1.78}, "O22": {"Vzz_1e21_V_per_m2": 9.32, "asymmetry": 0.6, "isotope": "17O", "quadrupole_coupling_size_MHz": 5.77, "highest_NQR_line_MHz": 1.63}, "O23": {"Vzz_1e21_V_per_m2": 8.53, "asymmetry": 0.31, "isotope": "17O", "quadrupole_coupling_size_MHz": 5.28, "highest_NQR_line_MHz": 1.56}, "O24": {"Vzz_1e21_V_per_m2": 8.54, "asymmetry": 0.3, "isotope": "17O", "quadrupole_coupling_size_MHz": 5.28, "highest_NQR_line_MHz": 1.56}}}, "ground_state": {"method": "r²SCAN+U", "program": "dft", "energy_above_hull_meV_per_atom": 5, "magnetic_order": "ferromagnetic", "kind_of_order_is_decided_in_this_method": false}, "notes_on_the_results": {"notes": ["By Löwdin's projections, Co's d orbitals hold 7.19 electrons, and dxy + dx²−y² − (dxz + dyz)/2 − dz² is +0.34, with z along the axis of Vzz. These counts move charge from anions to cations, so they compare only between sites with like neighbours, and to about 0.03 electron. A positive imbalance makes Vzz more positive, but uneven p orbitals, which aren't counted, often outweigh it.", "Where the asymmetry is near 1, Vzz's sign and axis say little.", "The remaining notes are on the crystal's structure and ground state.", "The crystal's structure is within 0.1 Å of space group R3.", "The crystal's relaxation began in space group R3 with 36 atoms in the primitive cell, and didn't keep that symmetry.", "The magnetic order is undecided, since the lowest states are too close to rank with confidence. The spins lie 8.3 Å or more apart and hardly couple, so they would be paramagnetic at all but the lowest temperatures.", "The electrons with a U may settle in several states, and this is the lowest that a search found in this cell."]}, "run_times": {"this_property": ["r²SCAN+U single point with electric field gradients (36 atoms, 80 k-points, spin-polarised): 2.4 min on 16 vCPUs (AMD EPYC).", "r²SCAN+U single point (36 atoms, 80 k-points, spin-polarised): 2.7 min on 16 vCPUs (AMD EPYC).", "Together these used 81 vCPU-minutes."]}}